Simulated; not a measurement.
{"formula": "CrRuSb6", "space_group": "C2/m", "property": "relaxed structure and formation energy", "method": {"name": "r²SCAN+rVV10", "program": "dft"}, "notes": ["A learned potential took the relaxation's first steps, and DFT finished it. No distortion of lower symmetry was looked for, except any that an order of spins or orbitals brings, so the crystal may be unstable against one.", "The values with spin–orbit coupling rest on a further run, with no atom moved and the spins started along c. All the others leave it out.", "The hull is built from a list of measured and predicted phases of these elements, in the same method. Most of those were relaxed by a learned potential and then loosely by DFT, which in a few left the potential's cell as it was.", "In our tests the cohesive energies of 22 transition metals missed by 0.4 eV per atom on average, and a compound carries its elements' errors in proportion.", "The states at the Fermi level are averaged over about 0.1 eV.", "A label such as Sb1 counts that element's sites, in the structure's order.", "Our list of phases has no other structure of this formula, so none was compared.", "r²SCAN puts the magnetic metals Cr, Fe and Co too low in energy beside many of their compounds, so one that has been made can seem unstable, most of all where that element is among its competing phases. In our tests, the formation energies of CoSb, Co₂P, Zr₂Co, HfCo₂, FeGe, FeSi and Cr₃Si lay about 0.1 to 0.2 eV per atom above measured ones, but those of Pt's alloys with Cr or Fe (CrPt₃, FePt, FePt₃ and Fe₃Pt) lay about as far below.", "r²SCAN+rVV10 can give a metal moments that are too large, or that the real one lacks, and can choose the wrong order."], "values": {"formation_energy_eV_per_atom": -0.093, "energy_above_hull_meV_per_atom": 55, "cohesive_energy_eV_per_atom": 3.49, "band_gap_eV": 0.0, "states_at_fermi_level_per_eV_per_atom": 0.53, "unenhanced_sommerfeld_coefficient_mJ_per_K2_per_mol_of_atoms": 1.24, "density_g_per_cm3": 7.07, "volume_Å3_per_atom": 25.95, "magnetic_order": "ferromagnetic", "kind_of_order_is_decided_in_this_method": true, "net_moment_μB_per_formula_unit": 3.36, "formation_energy_with_spin_orbit_eV_per_atom": -0.092, "band_gap_with_spin_orbit_eV": 0.0, "states_at_fermi_level_with_spin_orbit_per_eV_per_atom": 0.51, "dimensions_of_bonding": 3, "is_polar": false, "nearest_neighbours_Å": {"Ru–Sb": 2.61, "Cr–Sb": 2.7}, "neighbours": {"Cr": "6 Sb (2 at 2.70, 2 at 2.73 and 2 at 2.74 Å) [octahedron, angles 81 to 99°]", "Ru": "6 Sb (2 at 2.61, 2 at 2.62 and 2 at 2.63 Å) [octahedron, angles 84 to 96°]", "Sb1": "2 Ru at 2.63 Å and 2 Sb at 2.88 and 2.93 Å", "Sb2": "2 Cr at 2.70 Å and 2 Sb at 2.88 and 2.93 Å", "Sb3": "1 Ru at 2.62 Å, 1 Cr at 2.73 Å and 2 Sb at 2.90 and 2.92 Å", "Sb4": "1 Ru at 2.61 Å, 1 Cr at 2.74 Å and 2 Sb at 2.89 and 2.92 Å"}, "lowest_mixture_of_other_formulas": [{"formula": "RuSb2", "space_group": "Pnnm", "share_of_atoms": 0.375, "formation_energy_eV_per_atom": -0.296, "structure_is_from": "the Materials Project"}, {"formula": "Sb", "share_of_atoms": 0.375}, {"formula": "CrSb", "space_group": "P6_3/mmc", "share_of_atoms": 0.25, "formation_energy_eV_per_atom": -0.148, "structure_is_from": "the Materials Project"}], "energy_above_that_mixture_meV_per_atom": 55}, "structure": {"cell": {"a": 13.214, "b": 9.335, "c": 9.416, "beta": 134.37}, "sites": [["Cr", "4e", 0.25, 0.25, 0], ["Ru", "4f", 0.25, 0.25, 0.5], ["Sb", "4i", 0.1525, 0, 0.4868], ["Sb", "4i", 0.1519, 0, 0.7978], ["Sb", "8j", 0.0084, 0.3435, 0.1619], ["Sb", "8j", 0.1548, 0.3453, 0.6489]], "relaxed_in": "r²SCAN+rVV10", "before_relaxation": {"source": "a calculated one from the Alexandria database", "space_group": "C2/m", "cell": {"a": 13.32, "b": 9.409, "c": 9.476, "beta": 134.46}, "sites": [["Cr", "4e", 0.25, 0.25, 0], ["Ru", "4f", 0.25, 0.25, 0.5], ["Sb", "4i", 0.1536, 0, 0.4878], ["Sb", "4i", 0.1541, 0, 0.8027], ["Sb", "8j", 0.0068, 0.3424, 0.1616], ["Sb", "8j", 0.156, 0.344, 0.6516]]}}, "notes_on_the_results": {"notes": ["The formation energy is relative to antiferromagnetic bcc Cr, hcp Ru and rhombohedral Sb."], "on_the_method": {"known_error": "On compounds with a large volume per atom in our tests, it missed measured formation enthalpies by 0.06 eV per atom and volumes by 1.7% on average. Its competing phases and elements may have used any of our builds. Put on one zero, their energies agreed within 0.13 meV per atom in nine of ten, but about one magnetic run in fifty ended in another state."}}, "run_times": {"relaxation_and_ground_state": ["The learned potential PET-OMat, first guess at the structure, which DFT may not use (16 atoms): 10 s on 4 vCPUs (AMD EPYC).", "r²SCAN+rVV10 single point, 20 runs (spin-polarised): from 7 s (16 atoms, 3×3×3 k-mesh) to 7.0 min (64 atoms, 64 k-points) on 16 vCPUs, summing to 24 min.", "r²SCAN+rVV10 relaxation (16 atoms, 105 k-points, spin-polarised, 5 steps): 61 s on 16 vCPUs (Intel Xeon).", "r²SCAN+rVV10 single point with band energies (16 atoms, 256 k-points, bands at 171 k-points, spin-polarised): 1.8 min on 16 vCPUs (Intel Xeon).", "r²SCAN+rVV10 single point with density of states (16 atoms, 45 k-points, 360-point k-mesh for the density of states, spin-polarised): 45 s on 16 vCPUs (Intel Xeon).", "r²SCAN+rVV10+SOC single point with density of states (16 atoms, 45 k-points, 360-point k-mesh for the density of states): 2.2 min on 16 vCPUs (AMD EPYC).", "Together these used 8.0 vCPU-hours."]}}